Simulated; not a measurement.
{"formula": "Mg2FeGa3", "space_group": "Cmcm", "property": "orbital make-up of the electronic states", "method": {"name": "r²SCAN, with Löwdin's projections of the states", "program": "our DFT code", "known_error": "In our tests on 61 crystals, our DFT code and VASP agreed within 0.05 eV on a centre and 1 point on a share nine times in ten, but another choice of orbitals often changes a share by 10 to 60% of itself, and typically moves a centre by 0.1 eV, or by 0.3 for an early metal's d and 0.7 for a metal's p."}, "notes": ["Our DFT code projects the states on free atoms' orbitals, made orthogonal by Löwdin's method, and our own script averages over energy, so counts and shares are approximate.", "A shell's centre is the mean energy of the middle 80% of its filled states, over all its element's atoms, and its marks are the means around their 10% and 90% points. Its count includes its share of the bonds, so a formally empty shell has one too.", "Energies are from the Fermi level, and states are counted down to −12 eV, or −17 for Ga 4s and Ga 4p. A shell may have gaps between its marks, so its centre is a mean and needn't be a level. Weight in a distant band can pull a mark far out, and the centre too.", "Densities of states are of both spins, and are converged to about 5%, except beside narrow peaks and in dips. Those at the Fermi level are averaged over about 0.1 eV, so beside a steep edge they take in its tail.", "The rest of the states lies in shells that aren't named, such as most elements' outer s, or in no orbital, as between the atoms. Most metals' empty p shells aren't projected on, so their neighbours' counts and shares take in part of that weight.", "The remaining notes are on the crystal's structure and ground state.", "r²SCAN puts the magnetic metals Cr, Fe and Co too low in energy beside many of their compounds, so one that has been made can seem unstable, most of all where that element is among its competing phases.", "r²SCAN can give a metal moments that are too large, or that the real one lacks, and can choose the wrong order."], "structure": {"cell": {"a": 5.392, "b": 8.579, "c": 8.435}, "sites": [["Mg", "8f", 0, 0.3263, 0.0659], ["Fe", "4c", 0, 0.8412, 0.25], ["Ga", "4a", 0, 0, 0], ["Ga", "8g", 0.2356, 0.5903, 0.25]], "relaxed_in": "r²SCAN", "starting_structure": "a calculated one, made by putting other elements into a structure from the Materials Project or the Crystallography Open Database and relaxing it with the learned potential PET-OMat"}, "values": {"filled_shells": {"Fe 3d": {"electrons_per_atom": 6.9, "centre_eV": -2.49, "lower_mark_eV": -4.0, "upper_mark_eV": -0.6}, "Ga 4s": {"electrons_per_atom": 1.2, "centre_eV": -6.84, "lower_mark_eV": -10.4, "upper_mark_eV": -1.9}, "Ga 4p": {"electrons_per_atom": 2.8, "centre_eV": -3.84, "lower_mark_eV": -8.3, "upper_mark_eV": -1.0}}, "states_at_the_fermi_level_per_eV_per_atom": 0.28, "mean_states_per_eV_per_atom_in_ranges_from_the_fermi_level": {"−1.5 to 0 eV": 0.45, "−0.3 to 0 eV": 0.35, "0 to 0.3 eV": 0.28, "0 to 1.5 eV": 0.42}, "shares_at_the_fermi_level_percent": {"Ga 4p": 38, "Fe 3d": 37, "Ga 4s": 10, "the rest": 15}, "states_at_the_fermi_level_per_eV_per_atom_of_its_element": {"Fe 3d": 0.63, "Ga 4s": 0.055, "Ga 4p": 0.22}}, "ground_state": {"method": "r²SCAN", "program": "our DFT code", "energy_above_hull_meV_per_atom": 9, "magnetic_order": "ferromagnetic"}, "notes_on_the_results": {"notes": ["Within 1.5 eV of the Fermi level the density of states, per eV and atom and averaged over about 0.1 eV, is highest (0.68) at +1.00 eV. Within 1.5 eV of the Fermi level it is lowest (0.28) at +0.10 eV."]}, "run_times": {"this_property": ["Our DFT code, r²SCAN single point with density of states (12 atoms, 320 k-points, 1,800-point k-mesh for the density of states, spin-polarised): 71 s on 16 vCPUs (AMD EPYC)."]}}